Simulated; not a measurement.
{"series": "The residual resistivity of metals with Cu on sites of the host, about 12 for each 100 of all the crystal's sites", "what_changes": "the host", "about": "These values are gathered from the members' own records, and the series may have further members that aren't given here. A pair of members is compared in the methods that have both. The methods disagree on it if two put it in opposite orders, each by more than any stated margin, and it's otherwise too close to tell if one is within that margin. Signs are counted likewise. A percentage is null where the mean size is within the margin. Agreement between methods doesn't show that they're right.", "quantities": [{"quantity": "the residual resistivity, in µΩ·cm", "methods_and_checks": ["The Kubo–Greenwood formula on plane-wave DFT in VASP, with our own extrapolation from an added scattering rate η to none, in three random supercells of about 200 sites, with their atoms at rest after relaxations by a learned potential and then PBEsol. The cells' scatter leaves a value unsure by several per cent or more, in all the methods alike, so close members' order is unsure. We didn't calculate whether a crystal would hold so much disorder. We compared about 680 of our results with about 3 defects for each 100 sites, in PBEsol, with the dilute limit by another method and program, which they needn't match exactly. In hosts with ample carriers, about 530 defects with no spin gave a median of 0.99 times that limit, with four fifths between 0.78 and 1.22 times, and all between 0.3 and 2.5. Another 70 weak scatterers, whose limit is under 5 µΩ·cm, gave 0.8 to 2.3 times, and 34 that were run with spin 0.2 to 1.9. In semimetals and other hosts with few carriers, 46 gave 0.1 to 3.3 times. That leaves out the cases that we call unresolved and ten whose guests lay in another place, and no larger amount was compared. The functionals share these errors, so their spread is no bound on them. This method narrowly passed its lab check on crystals. r²SCAN (or PBEsol, for three with moments) was off by a factor of 1.32 on average, where our limit for passing is 1.35, against the measured residual resistivities of 21 crystals with 2 to 26% of vacancies or solutes. It gave 0.6 to 1.3 times the measured value, but 3.5 times for one nitride whose perfect crystal is unstable. It put in the right order all ten pairs that differ only in amount, and whose measured values differ by over 20%. None had interstitials or exchanged atoms, and none was of NiAl, TiN, Ru, Mo, Rh or Ir."], "members": [{"member": "Al (fcc), with 12.0 for each 100 of all its sites", "r²SCAN": 7.3, "PBEsol": 6.6, "LDA": 6.3}, {"member": "Ir (fcc), with 12.0 for each 100 of all its sites", "r²SCAN": 40.8, "PBEsol": 39.6, "LDA": 39.3}, {"member": "Mo (bcc), with 12.0 for each 100 of all its sites", "r²SCAN": 56.0, "PBEsol": 56.1, "LDA": 55.8}, {"member": "Rh (fcc), with 12.0 for each 100 of all its sites", "r²SCAN": 28.1, "PBEsol": 27.7, "LDA": 27.7}, {"member": "Ru (hcp), with 12.0 for each 100 of all its sites", "r²SCAN": 48.5, "PBEsol": 48.9, "LDA": 48.2}, {"member": "Ta (bcc), with 12.0 for each 100 of all its sites", "r²SCAN": 55.7, "PBEsol": 53.1, "LDA": 51.7}, {"member": "W (bcc), with 12.0 for each 100 of all its sites", "note": "Spin–orbit coupling, which these values lack, raised the resistivity of a lone defect of their sort by 17% in our other runs.", "r²SCAN": 69.7, "PBEsol": 67.6, "LDA": 66.2}], "agreement": {"margin": 2.0, "all methods": {"on_each_member's_sign": {"agree": 7, "disagree": 0}, "on_each_pair's_order": {"agree": 20, "disagree": 0, "too_close_to_tell": 1}}, "PBEsol against r²SCAN": {"on_each_member's_sign": {"agree": 7, "disagree": 0}, "on_each_pair's_order": {"agree": 20, "disagree": 0, "too_close_to_tell": 1}, "mean_difference": -0.929, "mean_absolute_difference_as_percent_of_the_mean_size": 2.5, "mean_absolute_difference_in_changes_between_members_as_percent_of_their_mean_size": 5.5}, "LDA against r²SCAN": {"on_each_member's_sign": {"agree": 7, "disagree": 0}, "on_each_pair's_order": {"agree": 20, "disagree": 0, "too_close_to_tell": 1}, "mean_difference": -1.56, "mean_absolute_difference_as_percent_of_the_mean_size": 3.6, "mean_absolute_difference_in_changes_between_members_as_percent_of_their_mean_size": 7.3}}}]}